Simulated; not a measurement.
{"material": "amorphous SiO₂/largely crystalline HfO₂ with an oxide layer of 50% B and 50% Zr", "family": "dipole layers between amorphous silica and largely crystalline hafnia", "design": {"dopant": "B", "codopant": "Zr", "share": 50}, "added_cations_1e14_per_cm2": {"B": 3.63, "Zr": 3.63}, "method": "Learned potentials made this structure. NEP89 quenched the two films, and PET-MAD relaxed them, and then, with every mass set to 25 u, melted the middle of the stack at 5000 K, held it at 3200 K for 4.5 ps, cooled it to 1400 K in 9 ps and then to 100 K, and relaxed it. r²SCAN at 500 eV (PAW, Γ point, dipole correction) then relaxed it for up to 12 steps, towards 0.12 eV/Å. Atoms tagged 0 stayed where the potentials put them, and those tagged 2 moved as one body. The undoped stacks' and crystalline oxides' values were calculated beforehand in the DFT code, with the same PAW files. A threshold shift is the vacuum step of a blank, which is the same stack with a layer of HfO₂, less this stack's.", "check_against_measurements": "This method missed its check: for six elements, differences between mean shifts were 0.32 V off, where 0.25 was allowed and predicting no change gives 0.44. That supports a large change's direction, and not its size. The other quantities are unchecked. No measured shift was compared for B. No measured shift was compared for Zr.", "limits": "There is no silicon channel, gate metal or fixed charge, and the layer was put at the interface by hand. The potentials have no explicit long-range electrostatics. PET-MAD's energies favour large dipoles more than r²SCAN's do, so it probably exaggerates differences between layers. The slab's free faces can set its gap. The melt's height is fixed by an assumed volume for each oxide, which the added thickness mostly repeats.", "note": "This is one small glass. Its step scatters from glass to glass by 0.6 to 1.2 V, depending on the layer, so only the mean of many is a prediction. A state's shares are as the DFT code divides it among the atoms, and another division would give other shares.", "zero_of_the_shifts": "The blank only adds HfO₂ to HfO₂, which should shift nothing, yet its vacuum step lies 0.26 ± 0.05 V from that of the stack with no layer, for an unknown cause. So the zero of these shifts is unsure by about that much, and those from the blank were mostly more negative than the measured ones. This layer's mean shift is negative from the blank and positive from the stack with no layer, so the calculation doesn't show which way it moves a threshold.", "threshold_shift_of_all_cells_V": {"mean": -0.126, "standard_error": 0.064, "cells": 127, "mean_from_the_stack_with_no_layer": 0.138}, "r2SCAN": {"vacuum_step_hafnia_less_silica_eV": -1.441, "slab_gap_eV": 4.185, "highest_filled_state_shares": {"O": 0.94, "Si": 0.03, "Hf": 0.01, "B": 0.01, "Zr": 0.01}, "lowest_empty_state_shares": {"O": 0.39, "Si": 0.0, "Hf": 0.6, "B": 0.0, "Zr": 0.01}, "threshold_shift_V": 0.434, "largest_force_left_eV_per_angstrom": 0.464, "dopants": {"B": {"effective_coordination_number": 2.9, "oxygen_bond_angstrom": 1.374, "share_of_its_oxygens_on_Si": 0.18, "share_of_its_oxygens_on_Hf": 0.64}, "Zr": {"effective_coordination_number": 5.05, "oxygen_bond_angstrom": 2.075, "share_of_its_oxygens_on_Si": 0.42, "share_of_its_oxygens_on_Hf": 0.42}}, "Si_O_Si_bridges": 43, "oxygens_on_one_Si": 10, "O_O_bonds": 0}, "structure_from_the_learned_potentials": {"cell_angstrom": [10.5, 10.5, 29.0], "elements": "O Si O Si O O O O O O Si O Si O O O O Si O Si O O O Si O O Si O O O O Si Si Si O O Si O Si O O O O O O O Si Si Si O Si O Si Si O Si O O O O Si O Si Si O O O O O O Si O O Hf O O Hf Hf Hf Hf O Hf O O Hf O Hf Hf Hf Hf O Hf O O O Hf O O Hf Hf O O O O O O O O O O O Hf Hf O O O O O Hf O Hf Hf O Hf Hf O O O Hf O O O O O O O Hf O O O O O O O O O O O O O B Zr O O Zr O O B O O B O Zr B Zr O", "tags": "0111001110100100101001000110011000001110001100011101000001111011111110112112122221121222211112211221122221221212112122212112111222211211111212111111111111111111111111", "positions_angstrom": [[3.092, 1.121, 7.652], [9.654, 9.642, 10.688], [5.248, 5.937, 9.959], [6.27, 0.028, 10.515], [2.183, 6.984, 5.861], [3.866, 6.94, 7.902], [1.315, 2.167, 9.669], [9.843, 8.444, 9.57], [2.214, 1.233, 11.867], [9.058, 6.115, 8.57], [2.069, 10.215, 11.184], [5.565, 9.463, 7.494], [1.804, 0.98, 8.618], [0.204, 6.004, 10.544], [3.583, 2.873, 5.838], [0.832, 9.074, 6.5], [1.492, 5.197, 15.969], [8.568, 6.41, 7.06], [2.159, 10.215, 9.558], [7.041, 9.083, 8.056], [3.903, 4.361, 8.135], [8.76, 9.043, 11.884], [1.005, 6.893, 8.173], [4.42, 4.039, 6.621], [9.868, 6.897, 6.171], [6.765, 6.902, 11.947], [6.116, 3.067, 12.902], [9.535, 0.22, 5.492], [8.294, 2.97, 8.121], [10.34, 2.402, 12.198], [3.139, 9.323, 11.955], [8.001, 0.454, 6.024], [0.483, 0.132, 6.226], [3.167, 1.306, 6.047], [6.786, 10.088, 5.286], [8.024, 4.979, 6.437], [1.608, 5.467, 11.136], [5.704, 4.345, 11.954], [7.88, 4.855, 14.226], [7.524, 7.674, 7.302], [7.779, 2.079, 5.846], [0.487, 0.898, 7.673], [6.871, 9.24, 9.659], [3.398, 6.193, 14.776], [7.997, 10.326, 7.554], [5.934, 3.531, 6.828], [3.774, 6.914, 6.257], [8.351, 1.976, 9.481], [1.239, 2.413, 11.296], [0.55, 9.806, 11.481], [7.532, 3.424, 6.77], [4.258, 6.576, 12.428], [3.947, 5.738, 9.008], [5.308, 9.598, 5.897], [4.627, 8.132, 5.546], [0.841, 7.464, 6.649], [4.285, 0.281, 5.48], [6.876, 1.39, 9.842], [6.526, 10.07, 12.13], [9.252, 0.605, 9.967], [8.891, 3.155, 12.033], [4.343, 5.45, 5.793], [10.284, 6.899, 9.273], [5.537, 5.945, 11.568], [8.777, 3.226, 10.433], [1.73, 6.223, 12.558], [1.755, 3.915, 11.506], [2.724, 5.816, 10.044], [8.726, 4.582, 12.837], [1.712, 0.873, 5.415], [2.94, 6.932, 13.313], [7.556, 2.345, 12.512], [3.733, 3.161, 21.707], [6.553, 8.667, 18.307], [2.926, 1.49, 19.876], [8.934, 8.408, 23.661], [1.229, 8.462, 18.116], [10.231, 3.157, 23.29], [2.319, 8.409, 22.189], [4.983, 3.157, 23.291], [6.454, 10.157, 21.899], [9.158, 2.729, 16.402], [5.337, 2.964, 18.32], [8.983, 6.656, 21.704], [9.221, 10.235, 19.515], [8.934, 1.41, 23.661], [10.23, 6.656, 23.289], [10.232, 10.156, 23.29], [7.568, 1.407, 22.186], [1.231, 5.106, 17.977], [0.156, 10.306, 17.987], [3.882, 3.383, 19.626], [8.043, 3.283, 17.916], [8.983, 10.156, 21.704], [3.685, 8.41, 23.665], [4.325, 3.148, 16.483], [10.282, 4.85, 19.472], [3.684, 4.914, 23.666], [2.318, 4.91, 22.19], [3.992, 9.997, 19.618], [2.316, 1.446, 16.364], [0.875, 4.907, 23.712], [3.684, 1.41, 23.664], [8.934, 4.909, 23.662], [1.206, 6.659, 21.901], [7.513, 6.601, 18.211], [8.984, 3.157, 21.703], [6.127, 8.406, 23.71], [10.283, 8.44, 19.671], [6.456, 3.157, 21.901], [2.489, 4.9, 20.032], [4.982, 10.156, 23.291], [9.23, 3.058, 19.656], [7.812, 8.563, 19.981], [6.126, 1.407, 23.712], [5.416, 7.871, 16.844], [1.205, 3.157, 21.902], [1.205, 10.159, 21.901], [7.569, 4.907, 22.186], [0.048, 1.494, 19.797], [2.318, 1.408, 22.19], [9.148, 6.68, 19.465], [10.475, 6.746, 17.859], [7.568, 8.408, 22.186], [1.498, 1.276, 18.236], [2.498, 8.388, 20.062], [7.992, 1.377, 20.047], [3.733, 10.158, 21.706], [4.982, 6.656, 23.29], [6.454, 6.657, 21.899], [3.734, 6.66, 21.706], [8.145, 9.692, 17.475], [5.056, 8.165, 19.662], [0.876, 8.408, 23.714], [6.551, 3.86, 14.298], [3.248, 3.893, 15.02], [6.599, 4.749, 18.333], [7.804, 4.777, 20.07], [2.535, 6.706, 18.031], [0.876, 1.406, 23.714], [5.031, 1.912, 13.079], [6.126, 4.906, 23.712], [1.57, 8.778, 16.143], [2.672, 10.05, 18.177], [7.986, 9.274, 15.056], [8.654, 0.917, 15.918], [0.202, 2.945, 17.611], [5.471, 4.975, 16.571], [4.579, 1.305, 15.776], [7.335, 6.386, 14.496], [3.313, 0.792, 15.714], [5.434, 6.841, 15.281], [3.103, 10.212, 14.848], [2.824, 3.536, 17.896], [3.728, 6.692, 19.632], [4.727, 0.31, 10.754], [5.433, 8.504, 13.989], [2.272, 9.06, 15.054], [8.873, 4.354, 15.39], [2.296, 8.232, 13.972], [2.621, 5.052, 15.277], [5.594, 10.386, 18.62], [7.405, 8.434, 13.178], [8.269, 10.09, 16.093], [4.6, 10.421, 12.81], [5.073, 5.136, 19.606]]}, "structure_after_r2SCAN": {"cell_angstrom": [10.5, 10.5, 29.0], "elements": "O Si O Si O O O O O O Si O Si O O O O Si O Si O O O Si O O Si O O O O Si Si Si O O Si O Si O O O O O O O Si Si Si O Si O Si Si O Si O O O O Si O Si Si O O O O O O Si O O Hf O O Hf Hf Hf Hf O Hf O O Hf O Hf Hf Hf Hf O Hf O O O Hf O O Hf Hf O O O O O O O O O O O Hf Hf O O O O O Hf O Hf Hf O Hf Hf O O O Hf O O O O O O O Hf O O O O O O O O O O O O O B Zr O O Zr O O B O O B O Zr B Zr O", "tags": "0111001110100100101001000110011000001110001100011101000001111011111110112112122221121222211112211221122221221212112122212112111222211211111212111111111111111111111111", "positions_angstrom": [[3.092, 1.121, 7.652], [9.715, 9.671, 10.658], [5.303, 5.922, 9.904], [6.33, 0.058, 10.478], [2.183, 6.984, 5.861], [3.866, 6.94, 7.902], [1.376, 2.161, 9.673], [9.862, 8.427, 9.592], [2.34, 1.174, 11.804], [9.058, 6.115, 8.57], [2.106, 10.137, 11.097], [5.565, 9.463, 7.494], [1.804, 0.98, 8.618], [0.258, 6.035, 10.592], [3.583, 2.873, 5.838], [0.832, 9.074, 6.5], [1.954, 4.894, 15.871], [8.568, 6.41, 7.06], [2.117, 10.167, 9.484], [7.041, 9.083, 8.056], [3.903, 4.361, 8.135], [8.747, 9.236, 11.848], [1.005, 6.893, 8.173], [4.42, 4.039, 6.621], [9.868, 6.897, 6.171], [6.913, 7.029, 11.848], [6.312, 3.133, 12.818], [9.535, 0.22, 5.492], [8.294, 2.97, 8.121], [10.469, 2.321, 12.222], [3.297, 9.322, 11.726], [8.001, 0.454, 6.024], [0.483, 0.132, 6.226], [3.167, 1.306, 6.047], [6.786, 10.088, 5.286], [8.024, 4.979, 6.437], [1.664, 5.468, 11.168], [6.009, 4.464, 11.943], [8.137, 4.813, 14.204], [7.524, 7.674, 7.302], [7.779, 2.079, 5.846], [0.487, 0.898, 7.673], [6.879, 9.246, 9.654], [3.678, 6.194, 14.745], [7.997, 10.326, 7.554], [5.934, 3.531, 6.828], [3.774, 6.914, 6.257], [8.482, 1.973, 9.449], [1.34, 2.386, 11.29], [0.611, 9.762, 11.489], [7.532, 3.424, 6.77], [4.433, 6.58, 12.331], [3.947, 5.738, 9.008], [5.308, 9.598, 5.897], [4.627, 8.132, 5.546], [0.841, 7.464, 6.649], [4.285, 0.281, 5.48], [7.035, 1.393, 9.876], [6.416, 10.066, 12.103], [9.406, 0.617, 9.89], [9.044, 3.106, 11.982], [4.343, 5.45, 5.793], [10.297, 6.883, 9.285], [5.723, 6.024, 11.481], [9.001, 3.205, 10.385], [1.91, 6.13, 12.623], [1.813, 3.896, 11.496], [2.752, 5.825, 10.06], [8.879, 4.541, 12.757], [1.712, 0.873, 5.415], [3.177, 6.858, 13.279], [7.687, 2.318, 12.418], [4.639, 3.22, 21.443], [7.369, 8.674, 18.144], [3.815, 1.538, 19.661], [9.84, 8.466, 23.398], [2.074, 8.487, 17.981], [11.136, 3.215, 23.026], [3.225, 8.468, 21.925], [5.888, 3.216, 23.028], [7.36, 10.216, 21.636], [10.139, 2.785, 16.158], [6.247, 2.971, 18.03], [9.889, 6.714, 21.44], [10.052, 10.275, 19.284], [9.839, 1.468, 23.398], [11.136, 6.715, 23.026], [11.138, 10.214, 23.027], [8.473, 1.465, 21.922], [2.073, 5.094, 17.929], [0.98, 10.306, 17.84], [4.794, 3.415, 19.348], [8.966, 3.297, 17.662], [9.888, 10.214, 21.44], [4.59, 8.468, 23.401], [5.248, 3.148, 16.204], [11.175, 4.933, 19.42], [4.59, 4.972, 23.402], [3.224, 4.968, 21.926], [4.833, 10.087, 19.34], [2.297, 1.428, 16.007], [1.78, 4.966, 23.448], [4.59, 1.469, 23.4], [9.84, 4.967, 23.399], [2.111, 6.717, 21.637], [8.392, 6.64, 17.96], [9.89, 3.216, 21.44], [7.033, 8.465, 23.446], [11.141, 8.468, 19.504], [7.362, 3.215, 21.637], [3.42, 4.951, 19.739], [5.888, 10.215, 23.027], [10.13, 3.095, 19.397], [8.672, 8.598, 19.742], [7.032, 1.465, 23.449], [5.899, 7.63, 17.161], [2.111, 3.216, 21.639], [2.111, 10.218, 21.638], [8.474, 4.965, 21.922], [0.926, 1.492, 19.638], [3.223, 1.467, 21.926], [10.009, 6.724, 19.256], [11.358, 6.746, 17.721], [8.473, 8.466, 21.923], [2.287, 1.329, 18.067], [3.405, 8.429, 19.745], [8.859, 1.444, 19.792], [4.639, 10.217, 21.442], [5.887, 6.715, 23.026], [7.36, 6.715, 21.635], [4.64, 6.718, 21.442], [8.935, 9.789, 17.328], [5.977, 8.324, 19.652], [1.782, 8.466, 23.45], [6.801, 3.748, 14.309], [3.951, 3.912, 14.954], [7.529, 4.766, 18.082], [8.685, 4.82, 19.804], [3.409, 6.679, 17.752], [1.782, 1.465, 23.45], [5.11, 2.11, 12.974], [7.032, 4.964, 23.448], [2.234, 8.775, 16.003], [3.5, 10.156, 17.889], [8.36, 9.461, 14.982], [9.416, 1.032, 15.773], [0.99, 3.061, 17.65], [6.243, 5.028, 16.454], [4.691, 1.305, 15.733], [7.577, 6.332, 14.415], [3.414, 0.904, 15.467], [5.709, 6.802, 15.421], [3.294, 10.368, 14.485], [3.708, 3.424, 17.631], [4.739, 6.792, 19.276], [4.802, 0.527, 10.569], [5.743, 8.366, 14.225], [2.684, 9.114, 14.816], [9.233, 4.275, 15.255], [2.635, 8.257, 13.77], [3.106, 4.927, 15.2], [6.401, 10.407, 18.277], [7.514, 8.481, 13.192], [8.903, 10.229, 15.966], [4.515, 10.71, 12.545], [5.984, 5.162, 19.338]]}, "run_times": ["melt and quench of 2 cells with the learned potential PET-MAD, 64 runs (166 atoms): 2,030 to 6,661 s each on 4 vCPUs (AMD EPYC, Intel Xeon).", "r²SCAN relaxation, 127 runs (166 atoms): 93 to 760 s each on 16 vCPUs (AMD EPYC, Intel Xeon).", "HSE06 single point, 4 runs (166 atoms): 392 to 608 s each on 16 vCPUs (AMD EPYC)."]}